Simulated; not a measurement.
{"formula": "ThS", "space_group": "Fm-3m", "property": "a structure, formation energy and energy above competing phases from up to four learned potentials", "method": {"name": "a look by learned potentials, starting from the crystal as relaxed in r²SCAN", "program": "UPET 0.3.1; MACE 0.3.16; ASE 3.30", "run_in": "the learned potential PET-MAD", "as_run": ["Learned potentials relaxed the crystal again, with its symmetry kept, so the structure and all values here come from their relaxations and not from DFT's. They give no moments and no gap. This is PET-MAD's structure."], "in_general": "Up to four learned potentials, and not DFT, relax the crystal, its elements and its likeliest competing phases: PET-MAD 1.6 and PET-OMATPES, which learned r²SCAN, and PET-OMat and MACE-MPA-0, which learned PBE. The first that suits it gives the values. None has dispersion or tells magnetic orders apart. For nine in ten dense, nonmagnetic crystals, volume was within 1% of r²SCAN's, and energy above competing phases within 25 meV per atom. ASE relaxes each structure, and our own scripts compare their energies. A gas is taken as a solid, with a fixed correction to r²SCAN's gas in the potentials that learned that functional."}, "notes": ["potential | learned from | space group | volume (Å³ per atom) | formation energy (eV per atom) | height above the lowest mixture (meV per atom)", "Fixed settings of the potentials' relaxations of a crystal and its competing phases, unless a run says otherwise: BFGS moves the atoms and the cell together, in steps of up to 0.15 Å, until the forces are under 0.003 eV/Å or ten energies in a row lie within 0.04 meV per atom. It stops after 300 steps, or fewer in a cell of over 20 atoms, and has then settled only if its energy moved by under 2 meV per atom in the last fifth of those steps."], "values": {"volume_in_a_learned_potential_at_its_own_relaxed_structure_in_Å³_per_atom": 23.89, "formation_energy_in_a_learned_potential_at_its_own_relaxed_structures_in_eV_per_atom": -2.068, "energy_above_competing_phases_in_a_learned_potential_at_its_own_relaxed_structures_in_meV_per_atom": -167}, "structure": {"cell": {"a": 5.723}, "sites": [["Th", "4a", 0, 0, 0], ["S", "4b", 0.5, 0.5, 0.5]], "relaxed_in": "r²SCAN", "starting_structure": "a measured one from the Crystallography Open Database"}, "notes_on_the_results": {"notes": ["Learned potentials relaxed the crystal again, with its symmetry kept, so the structure and all values here come from their relaxations and not from DFT's. They give no moments and no gap. This is PET-MAD's structure.", "Relaxed ThS: space group Fm-3m, 2 atoms in the primitive cell, 23.89 Å³ per atom, 9.18 g/cm³", "{\"group\": \"Fm-3m\", \"cell\": {\"a\": 5.76}, \"sites\": [[\"Th\", \"4a\", 0, 0, 0], [\"S\", \"4b\", 0.5, 0.5, 0.5]]}", "Neighbours: Th has 6 S at 2.88 Å [ThS₆ octahedron]. S has 6 Th at 2.88 Å.", "PET-MAD | r²SCAN | Fm-3m | 23.89 | −2.068 | −167", "PET-OMATPES | r²SCAN | Fm-3m | 23.40 | −2.042 | −132", "PET-OMat | PBE | Fm-3m | 23.37 | −1.838 | −135", "MACE-MPA-0 | PBE | Fm-3m | 23.43 | −1.848 | −140", "Each potential's energies are on its own scale. It relaxed the elements too, and the listed phase that was likeliest to compete: one compound of another formula. In PET-MAD the energy above these competing phases is −167 meV per atom, which is the height above the mixture.", "In each potential, the lowest mixture is 92% Th₅S₆ (from Alexandria, space group C2/m) and 8% elemental Th (space group Fm-3m), by atoms.", "Relaxing the crystal took 3 steps in PET-MAD, 2 steps in PET-OMATPES (from PET-MAD's result), 2 steps in PET-OMat and 0 steps in MACE-MPA-0."]}, "run_times": {"this_calculation": ["The learned potentials MACE-MPA-0, PET-MAD, PET-OMat and PET-OMATPES, relaxation in each, 6 runs: from 15 s (2 atoms) to 1.9 min (32 atoms) on 4 vCPUs, summing to 3.9 min."]}}